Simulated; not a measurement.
{"formula": "Cs2TeF7", "space_group": "C2/c", "property": "effective masses", "method": {"name": "r²SCAN without spin–orbit coupling or phonons, as the bare bands' conductivity masses, averaged over each edge's carriers at 300 K", "program": "The DFT code and BoltzTraP2 26.3.1"}, "notes": ["A carrier's mass is the harmonic mean over directions.", "The distance to the next band is the least at one k-point, among the states within 0.1 eV of the edge.", "The moments are held in their order, which a real crystal may have lost at 300 K. Another order, even of nearly the same energy, can halve or double a heavy mass.", "Coordinates of k are in the reciprocal axes of the conventional cell.", "The remaining notes are on the crystal's structure and ground state.", "r²SCAN can choose the wrong magnetic order, or give one to a crystal that really has none."], "caution": "Some of these results are doubtful; see the notes after them.", "structure": {"cell": {"a": 15.285, "b": 6.905, "c": 9.827, "beta": 132.34}, "sites": [["Cs", "8f", 0.1696, 0.0319, 0.2447], ["Te", "4e", 0, 0.5455, 0.25], ["F", "4e", 0, 0.8353, 0.25], ["F", "8f", 0.0741, 0.3798, 1.0038], ["F", "8f", 0.1002, 0.2997, 0.4111], ["F", "8f", 0.1542, 0.4028, 0.8197]], "relaxed_in": "r²SCAN", "starting_structure": "a calculated one from the Alexandria database"}, "values": {"electron_mass_mₑ": 12, "electron_masses_by_direction_mₑ": {"along b": 7.8, "at 11° from a": 13, "at 11° from the normal to the ab plane": 26}, "electron_density_of_states_mass_mₑ": 8.3, "effective_density_of_conduction_states_at_300_K_per_cm3": 6e+20, "conduction_bottom_at": "Γ", "distance_to_the_next_conduction_band_of_its_spin_eV": 4.2, "hole_mass_mₑ": 18, "hole_masses_by_direction_mₑ": {"along b": 10, "at 13° from a": 22, "at 13° from the normal to the ab plane": 41}, "hole_density_of_states_mass_mₑ": 17, "effective_density_of_valence_states_at_300_K_per_cm3": 1.7e+21, "valence_top_at": "near k = (0, 0.67, 0)", "distance_to_the_next_valence_band_of_its_spin_eV": 2.3}, "ground_state": {"method": "r²SCAN", "program": "dft", "energy_above_hull_meV_per_atom": 42, "magnetic_order": "antiferromagnetic", "kind_of_order_is_decided_in_this_method": false}, "notes_on_the_results": {"notes": ["The gap of these bands, 0.68 eV, is well under HSE06's, 1.58, so their edges may be other states than the real ones, or have other shapes.", "The remaining notes are on the crystal's structure and ground state.", "The crystal's relaxation moved far from the starting structure.", "The magnetic order is undecided, since the lowest states are too close to rank with confidence.", "The gap depends on the order: in r²SCAN and on the same k-points, another state, with a net moment of 1.0 μB per formula unit, has a gap that is 0.26 eV narrower.", "Where a spin is spread over several atoms, as here, the gap in r²SCAN was typically about half of HSE06's in our tests.", "By the formula's charges, its Te has a partly filled s shell, so in the real crystal those ions may split into two valences, and have no moments. In our tests the lowest forms of BaBiO₃, SrBiO₃ and BiO₂ had two Bi sites and no moments."], "on_the_method": {"known_error": "We have no test on magnets or on bands as narrow as its electrons' and holes', whose masses depend strongly on the functional, and whose real carriers often hop as small polarons."}}, "run_times": {"this_property": ["r²SCAN single point with band energies, 5 runs (20 atoms, 108 k-points, spin-polarised): from 54 s (bands at 320 k-points) to 82 s (bands at 46 k-points) on 16 vCPUs, summing to 5.8 min.", "BoltzTraP2, band interpolation and Boltzmann transport (20 atoms, 4 bands, 224 irreducible k-points): 7 s on 4 vCPUs (AMD EPYC).", "Together these used 93 vCPU-minutes."]}}